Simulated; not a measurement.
{"formula": "AgCuFe2O4", "space_group": "P-6m2", "property": "phonon spectrum", "method": {"name": "harmonic phonons by finite displacements in r²SCAN+U", "program": "The DFT code for the forces and phonopy 4.13 for the interpolation, with our own scripts for the force constants and sums", "known_error": "In our tests of r²SCAN on magnetic insulators, mostly with a U, the highest optical frequency at Γ, without any longitudinal shift, was typically 1% from the measured one and at worst 35% (17 crystals), and the entropy, which lacks the spins' part, up to 22% too low (4)."}, "notes": ["The force constants are from frozen waves at 12 distinct wavevectors, on a superlattice that is at least 10 Å across.", "In its magnetic state the force constants repeat in a cell 2 times the primitive one, in which modes are counted.", "The LO–TO splitting is from Born charges and ε∞ found by perturbation theory with PBEsol+U, on the crystal as relaxed in PBEsol+U, with a U of 3.5 eV on Fe, so the longitudinal modes and the highest frequency are less sure than the rest.", "The modes are counted in a larger cell than the crystal's primitive one, and each wave holds several of the crystal's own. So Γ, the zone's boundary and a wave that doubles the cell are here the larger cell's, and no frequency counts as the crystal's value at one of those.", "The sums over the modes are given whether or not the crystal survives to each temperature, and leave out anharmonicity, thermal expansion and the spins' part.", "An instability between the calculated wavevectors could be missed, as could a weak one to a uniform strain.", "The Debye temperature is that of a Debye spectrum with the same mean frequency, and can lie far from the usual one, which rests on the sound waves.", "The dispersion's lines are in the reciprocal axes of the conventional cell, and run from Γ up to the wave that doubles the cell in which modes are counted, so each point also has the modes that are folded onto it. A point with * is interpolated, which is least sure for the lowest branches, and can make a real mode imaginary. At ζ = 0 the longitudinal modes have their shift for that direction. The moments make some equivalent directions unlike. Each line is only one of those, and its indices don't say which.", "Wavevectors q are in the reciprocal axes of the conventional cell.", "The remaining notes are on the crystal's structure and ground state.", "r²SCAN binds monovalent Cu in oxides too weakly against divalent Cu and the metal, by about 0.1 eV for each Cu atom in our test against measurement. So it makes Cu₂O unstable against CuO and Cu, though the real one is stable.", "In our tests on oxides, the gap in r²SCAN with a U missed measured ones by 0.5 eV on average, and was about as often too wide as too narrow.", "r²SCAN+U can choose the wrong magnetic order, or give one to a crystal that really has none."], "caution": "The crystal's structure or ground state is in some doubt; see the notes after the results.", "values": {"has_imaginary_modes": false, "highest_frequency_cm-1": 710, "dispersion_in_the_larger_cell_cm-1": {"(ζ, 0, 0)": {"ζ = 0": [0, 0, 0, 42, 43, 66, 68, 68, 76, 96, 107, 120, 121, 125, 155, 166, 173, 176, 205, 209, 231, 306, 321, 331, 335, 337, 351, 352, 352, 352, 365, 368, 369, 383, 398, 423, 434, 465, 476, 479, 551, 563, 578, 614, 616, 658, 672, 708], "ζ = 1/4*": [65, 69, 73, 84, 85, 89, 90, 92, 101, 116, 134, 149, 156, 163, 172, 200, 204, 237, 244, 245, 248, 285, 316, 322, 327, 341, 358, 372, 379, 380, 385, 391, 395, 398, 411, 411, 473, 495, 497, 502, 532, 551, 559, 572, 615, 643, 658, 683], "ζ = 1/2": [66, 67, 76, 77, 96, 98, 108, 108, 124, 124, 152, 152, 163, 167, 178, 178, 181, 181, 207, 212, 330, 331, 350, 351, 355, 355, 367, 367, 392, 392, 406, 406, 414, 417, 423, 429, 468, 470, 481, 482, 544, 554, 568, 580, 610, 622, 652, 663]}, "(ζ, ζ, 0)": {"ζ = 0": [0, 0, 0, 42, 43, 66, 67, 68, 76, 96, 107, 120, 122, 125, 155, 166, 173, 176, 205, 209, 231, 306, 321, 328, 331, 335, 351, 352, 352, 353, 365, 368, 369, 383, 398, 423, 434, 464, 479, 481, 551, 563, 578, 614, 616, 658, 672, 708], "ζ = 1/3*": [70, 75, 81, 82, 83, 92, 95, 96, 97, 136, 144, 145, 160, 167, 174, 195, 200, 250, 263, 285, 296, 299, 300, 308, 339, 355, 362, 376, 381, 389, 390, 395, 399, 402, 412, 413, 488, 493, 502, 510, 526, 540, 559, 572, 609, 636, 653, 677], "ζ = 1/2": [66, 67, 76, 77, 96, 98, 108, 108, 124, 124, 152, 152, 163, 167, 178, 178, 181, 181, 207, 212, 330, 331, 350, 351, 355, 355, 367, 367, 392, 392, 406, 406, 414, 417, 423, 429, 468, 470, 481, 482, 544, 554, 568, 580, 610, 622, 652, 663]}, "(0, 0, ζ)": {"ζ = 0": [0, 0, 0, 42, 43, 66, 67, 68, 76, 96, 107, 120, 121, 125, 155, 166, 173, 176, 205, 209, 231, 306, 324, 325, 332, 335, 343, 351, 352, 352, 353, 365, 369, 369, 383, 398, 423, 434, 465, 480, 550, 575, 614, 616, 626, 658, 672, 710], "ζ = 1/4*": [11, 11, 36, 36, 60, 65, 72, 72, 76, 96, 106, 119, 120, 129, 151, 167, 169, 173, 176, 209, 259, 308, 320, 322, 331, 337, 340, 350, 353, 355, 356, 363, 367, 368, 385, 396, 424, 433, 468, 479, 549, 575, 614, 617, 633, 658, 675, 710], "ζ = 1/2": [20, 21, 27, 27, 65, 75, 76, 76, 96, 106, 113, 118, 119, 119, 135, 146, 169, 174, 175, 209, 277, 311, 316, 316, 333, 336, 340, 345, 356, 357, 358, 359, 366, 367, 389, 394, 424, 432, 473, 476, 547, 576, 615, 617, 639, 658, 678, 710]}}, "density_of_states": {"bin_width_cm-1": 40, "percent_of_modes": [0, 8, 11, 8, 7, 5, 3, 4, 11, 11, 7, 1, 6, 4, 4, 3, 4, 1]}, "mean_frequency_cm-1": 317, "mean_frequency_by_element_cm-1": {"Ag": 119, "Cu": 158, "Fe": 238, "O": 445}, "debye_temperature_of_the_mean_frequency_K": 608, "widest_gap_cm-1": 11, "branch_groups": [{"branches": 40, "range_cm-1": [0, 511], "kinetic_energy_percent": {"O": 42, "Fe": 30, "Ag": 15, "Cu": 14}}, {"branches": 8, "range_cm-1": [522, 710], "kinetic_energy_percent": {"O": 92}}], "zero_point_energy_meV_per_atom": 58.9, "vibrational_free_energy_meV_per_atom": {"50 K": 59, "100 K": 56, "200 K": 45, "298 K": 26, "600 K": -71, "1000 K": -256}, "vibrational_entropy_J_per_K_mol_atoms": {"50 K": 2.1, "100 K": 6.5, "200 K": 15.3, "298 K": 22.6, "600 K": 37.9, "1000 K": 50.2}, "isochoric_heat_capacity_J_per_K_mol_atoms": {"50 K": 4.2, "100 K": 9.1, "200 K": 16.3, "298 K": 20.0, "600 K": 23.5, "1000 K": 24.4}, "isochoric_specific_heat_at_298_K_J_per_g_K": 0.46, "mean_on_site_force_constant_N_per_m": {"Ag": 135, "Cu": 170, "Fe": 225, "O": 204}, "rms_displacement_along_one_axis_at_298_K_Å": {"Ag": 0.094, "Cu": 0.112, "Fe": 0.073, "O": 0.076}, "rms_displacement_along_one_axis_at_0_K_Å": {"Ag": 0.041, "Cu": 0.05, "Fe": 0.04, "O": 0.053}, "rms_displacement_by_axis_at_298_K_Å": {"Ag": {"c": 0.068, "perpendicular to c": 0.105}, "Cu": {"c": 0.064, "perpendicular to c": 0.129}, "Fe": {"c": 0.083, "perpendicular to c": 0.067}, "O": {"c": 0.07, "perpendicular to c": 0.079}}}, "structure": {"cell": {"a": 3.042, "c": 11.935}, "sites": [["Ag", "1a", 0, 0, 0], ["Cu", "1d", "1/3", "2/3", 0.5], ["Fe", "2i", "2/3", "1/3", 0.2606], ["O", "2g", 0, 0, 0.1749], ["O", "2h", "1/3", "2/3", 0.347]], "relaxed_in": "r²SCAN+U (U = 2.5 eV on Fe)", "starting_structure": "a calculated one from the Open Quantum Materials Database"}, "ground_state": {"method": "r²SCAN+U", "program": "dft", "energy_above_hull_meV_per_atom": 59, "magnetic_order": "antiferromagnetic"}, "notes_on_the_results": {"notes": ["At Γ the optical modes are at 42, 43, 66, 67, 68, 76, 96, 107, 120, 121, 125, 155, 166, 173, 176, 205, 209, 231, 306, 321, 324, 331, 335, 343, 351, 352, 352, 353, 365, 369, 369, 383, 398, 423, 434, 465, 479, 551, 563, 578, 614, 616, 658, 672 and 708 cm⁻¹. That is without the field of a longitudinal wave, with which the highest is 710 cm⁻¹.", "On the zone's boundary, where a wave doubles the cell, the lowest mode at each point is 20 cm⁻¹ at q = (0, 0, 1/2), 64 cm⁻¹ at q = (1/4, 0, 0), 65 cm⁻¹ at q = (1/4, 0, 1/2), 65 cm⁻¹ at q = (1/2, 0, 1/2), 66 cm⁻¹ at q = (1/2, 0, 0), 72 cm⁻¹ at q = (1/4, 1/4, 1/2) and 73 cm⁻¹ at q = (1/4, 1/4, 0). The softest has 47% of its kinetic energy on Fe, 27% on Cu and 26% on O, and moves the atoms mostly perpendicular to c.", "The forces are those of its calculated antiferromagnetic order at 0 K.", "The remaining notes are on the crystal's structure and ground state.", "In its magnetic order, a distortion strains the crystal by up to 0.2%, which is averaged out in the structure that is given."]}, "run_times": {"this_property": ["r²SCAN+U single point, 183 runs (spin-polarised): from 30 s (32 atoms, 64 k-points) to 22 min (128 atoms, 16 k-points) on 16 vCPUs, summing to 13 h.", "PBEsol+U single point (32 atoms, 28 k-points, spin-polarised): 76 s on 4 vCPUs (Intel Xeon).", "PBEsol+U single point, 2 runs (32 atoms, spin-polarised): 54 s (108 k-points) and 89 s (96 k-points) on 16 vCPUs (Intel Xeon).", "PBEsol+U relaxation (32 atoms, 60 k-points, spin-polarised, 5 steps): 48 s on 16 vCPUs (AMD EPYC).", "PBEsol+U single point with band energies, 2 runs (32 atoms, 108 k-points, spin-polarised): 45 s (bands at 18 k-points) and 3.8 min (bands at 99 k-points) on 16 vCPUs (Intel Xeon).", "PBEsol+U DFPT permittivity and Born charges with their ground state (32 atoms, 90 k-points, further k-points of its own for the field's response, spin-polarised): 4.3 min on 16 vCPUs (AMD EPYC).", "phonopy, phonon spectrum and thermal properties from given force constants (16 atoms): 3 s on 4 vCPUs (AMD EPYC).", "phonopy, phonon density of states from given force constants (16 atoms): 2 s on 4 vCPUs (AMD EPYC).", "phonopy, phonon dispersion from given force constants (16 atoms): 1 s on 4 vCPUs (AMD EPYC).", "Together these used 204 vCPU-hours."]}}